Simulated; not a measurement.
{"formula": "NpF4", "space_group": "C2/c", "property": "relaxed structure and formation energy", "method": {"name": "r²SCAN+U (U = 1 eV on Np)", "program": "dft", "known_error": "On 18 oxides and halides of Np and Pu in our tests, each left out of the fit of its elements' energies, it missed measured formation enthalpies by 0.04 eV per atom on average, but, partly against estimated enthalpies, it put some halides 0.05 to 0.27 too low."}, "notes": ["A learned potential took the relaxation's first steps, and DFT finished it. No distortion of lower symmetry was looked for, except any that an order of spins or orbitals brings, so the crystal may be unstable against one.", "The values with spin–orbit coupling rest on a further run, with no atom moved and the spins started along c. All the others leave it out.", "The hull is built from a list of measured and predicted phases of these elements, in the same method. Most of those were relaxed by a learned potential and then loosely by DFT, which in a few left the potential's cell as it was.", "The energies of the metals with a U, and of O₂, F₂ and Cl₂, each have a shift that is fitted to measured formation enthalpies.", "In our tests on halides, partly against estimated enthalpies, the method favoured trivalent Np too much, by up to 0.25 eV per atom, which bears on the energy above the hull.", "A label such as Np1 counts that element's sites, in the structure's order.", "The formation energy is relative to Np's fitted energy and F₂'s fitted energy.", "Our list of phases has no other structure of this formula, so none was compared.", "The moments on neptunium are the spins alone, without the orbital moment, which opposes the spin and is usually as large or larger. The real moments on neptunium, and their order, may be quite different, or they may vanish.", "Neptunium has no stable isotope, so this crystal is radioactive.", "The formation energy isn't corrected for spin–orbit coupling.", "In our tests on NpO₂ and PuO₂, the gap in r²SCAN+U was 0.9 to 1.4 eV too narrow (against the measured gaps in McCleskey et al., J. Appl. Phys. 113, 013515, 2013).", "With spin–orbit coupling a gap in r²SCAN+U is usually too narrow, so it needn't be nearer the real one than the gap without.", "r²SCAN+U can choose the wrong magnetic order, or give one to a crystal that really has none."], "caution": "Some of these results are doubtful; see the notes after them.", "values": {"formation_energy_eV_per_atom": -3.96, "energy_above_hull_meV_per_atom": 0, "band_gap_eV": 2.36, "gap_is_direct": true, "least_direct_gap_eV": 2.36, "density_g_per_cm3": 6.79, "volume_Å3_per_atom": 15.31, "magnetic_order": "antiferromagnetic", "kind_of_order_is_decided_in_this_method": false, "net_moment_μB_per_formula_unit": 0.0, "band_gap_with_spin_orbit_eV": 2.18, "dimensions_of_bonding": 3, "is_polar": false, "nearest_neighbours_Å": {"Np–F": 2.22}, "neighbours": {"Np1 and Np2": "8 F at 2.22 to 2.33 Å", "F1, F2, F3, F4, F5, F6 and F7": "2 Np at 2.22 to 2.33 Å (159 to 180° apart)"}, "lowest_mixture_of_other_formulas": [{"formula": "Np2F9", "space_group": "Fmm2", "share_of_atoms": 0.733, "formation_energy_eV_per_atom": -3.697, "structure_is_by_analogy": true}, {"formula": "NpF3", "space_group": "P6_3cm", "share_of_atoms": 0.267, "formation_energy_eV_per_atom": -4.209, "structure_is_by_analogy": true}], "energy_above_that_mixture_meV_per_atom": -126}, "measured": ["Measured: density 6.8 g/cm³ (monoclinic, ZrF4 type)."], "structure": {"cell": {"a": 12.696, "b": 10.828, "c": 8.333, "beta": 126.67}, "sites": [["Np", "4e", 0, 0.2151, 0.25], ["Np", "8f", 0.2059, 0.4277, 0.8314], ["F", "4c", 0.25, 0.25, 0], ["F", "4e", 0, 0.6016, 0.25], ["F", "8f", 0.1067, 0.2943, 0.5722], ["F", "8f", 0.1202, 0.0557, 0.4544], ["F", "8f", 0.1214, 0.3781, 0.2891], ["F", "8f", 0.1223, 0.1512, 0.1488], ["F", "8f", 0.2104, 0.4693, 0.1057]], "relaxed_in": "r²SCAN+U (U = 1 eV on Np)", "before_relaxation": {"source": "a calculated one from the Materials Project", "space_group": "C2/c", "cell": {"a": 12.649, "b": 10.824, "c": 8.306, "beta": 126.84}, "sites": [["Np", "4e", 0, 0.2154, 0.25], ["Np", "8f", 0.2063, 0.4278, 0.8327], ["F", "4c", 0.25, 0.25, 0], ["F", "4e", 0, 0.6037, 0.25], ["F", "8f", 0.1068, 0.2945, 0.5717], ["F", "8f", 0.1186, 0.0552, 0.4545], ["F", "8f", 0.1207, 0.3793, 0.2871], ["F", "8f", 0.123, 0.1536, 0.1496], ["F", "8f", 0.2126, 0.4702, 0.1072]]}}, "notes_on_the_results": {"notes": ["Through its 8 F, each Np shares corners with 8 Np.", "The relaxed crystal is itself among the listed phases, one from the Materials Project, and the Materials Project or the COD lists a sample in its space group.", "The magnetic order is undecided, since the lowest states are too close to rank with confidence.", "Occupations of the f shells' natural orbitals, out of 1 for each spin, with U = 1 eV on Np: Np1, majority 0.99 × 3, 0.09, 0.08, 0.05 × 2 and minority 0.07, 0.06, 0.05, 0.04, 0.03 × 3; Np2, majority 0.99 × 3, 0.09, 0.08, 0.06, 0.04 and minority 0.07, 0.06, 0.05, 0.04 × 2, 0.03 × 2. These 5f orbitals are found without spin–orbit coupling, which would mix them, so the real states are combinations of them.", "The electrons with a U may settle in several states, and this is the lowest that a search found in this cell.", "The band gap is direct, at Γ. The valence bands are as high at the zone-boundary point k = (1, 0, −0.5), to within 0.01 eV. The conduction bands are as low at a point near k = (0.32, 0, −0.17), to within 0.01 eV. Here k is in the reciprocal axes of the conventional cell."]}, "run_times": {"relaxation_and_ground_state": ["The learned potential PET-OMat, first guess at the structure, which DFT may not use (30 atoms): 13 s on 4 vCPUs (AMD EPYC).", "r²SCAN+U single point, 26 runs (spin-polarised): from 40 s (30 atoms, 24 k-points, light settings) to 6.7 min (30 atoms, 100 k-points) on 16 vCPUs, summing to 46 min.", "r²SCAN+U single point, 3 runs (30 atoms, light settings): from 66 s to 1.7 min (both of those: 16 k-points, spin-polarised) on 4 vCPUs (AMD EPYC), summing to 4.0 min.", "r²SCAN+U search for the lowest filling of the orbitals, 2 runs (30 atoms, spin-polarised, light settings): 73 s (2×2×2 k-mesh) and 6.2 min (8 k-points) on 4 vCPUs (AMD EPYC).", "r²SCAN+U relaxation (30 atoms, 24 k-points, spin-polarised, 8 steps): 3.7 min on 16 vCPUs (AMD EPYC).", "r²SCAN+U single point with band energies, 3 runs (30 atoms, spin-polarised): from 74 s (18 k-points, bands at 13 k-points) to 4.7 min (100 k-points, bands at 67 k-points) on 16 vCPUs (AMD EPYC), summing to 9.2 min.", "r²SCAN+U+SOC single point with band energies (30 atoms, 18 k-points, bands at 13 k-points): 8.7 min on 16 vCPUs (AMD EPYC).", "r²SCAN+U+SOC single point with band energies (30 atoms, 18 k-points, with a search for the band edges over many further k-points): 38 min on 32 vCPUs (AMD EPYC).", "Together these used 39 vCPU-hours."]}}